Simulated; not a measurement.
{"formula": "Cu2MgSiTeSe3", "space_group": "Cm", "property": "point defect", "of": {"defect": "Al on Mg's site"}, "method": {"name": "r²SCAN supercell at one k-point, searched from several starting structures in PBEsol, corrected for its size, and set against HSE06's band edges", "program": "VASP 6.6.1, with our DFT code for the band edges and the permittivity, and pydefect 0.10.1 for the correction"}, "notes": ["Charges from +1 to −3 were calculated, in a supercell of 48 atoms whose images lie 10.7 Å apart. There, at one mean-value k-point, away from Γ, VASP relaxed 17 defect structures with PBEsol, and then, with r²SCAN, the best at each charge that the defect held. A relaxation stops, often at its first step in the second functional, once it is predicted to gain under 4 meV more in the first or 8 meV in the second, and that gain is counted. One that runs out of steps may have up to 50 meV left. The size correction (after Kumagai and Oba) uses a static permittivity of 9.5 to 10.0 by axis.", "The remaining notes are on the crystal's structure and ground state.", "r²SCAN puts Cu's and Ag's filled d levels too high, so such a compound's gap is typically 0.6 to 1.1 eV too narrow, and can close."], "caution": "Some of these results are doubtful; see the notes after them.", "values": {"host_band_gap_eV": 1.78, "stable_charges": [1, 0], "transition_levels": [{"charges": "+1/0", "above_valence_band_eV": 1.51, "below_conduction_band_eV": 0.27}], "formation_energy_with_fermi_level_at_valence_band_top_eV": {"+1": -0.04, "0": 1.47, "-1": 3.53, "-2": 5.51, "-3": 7.72}, "formation_energy_with_fermi_level_in_mid_gap_eV": 0.85, "growth_for_these_energies": {"favours_the_defect": "most", "chemical_potentials_from_elements_at_0_K_eV": {"Al": -1.75, "Mg": -2.38}, "in_equilibrium_with": ["the phases into which the crystal would decompose, in its place", "solid Cu₄Si from our own calculations", "solid Cu₃SiSe₄ from OQMD", "solid Mg₂SiSe₄ from the Materials Project", "solid SiSe₂ (structure by analogy)", "solid CuAlSe₂ from the Materials Project"]}, "unpaired_electrons": {"+1": 0, "0": 1}, "capture_of_a_carrier": {"charge_before": 0, "captures": "hole", "zero_phonon_line_eV": 1.51, "relaxation_energy_eV": 0.19, "mean_phonon_energy_meV": 27, "huang_rhys_factor": 7.3, "classical_barrier_to_nonradiative_capture_eV": 2.22, "emission_peak_if_radiative_eV": 1.31, "emission_width_at_300_K_eV": 0.25}}, "structure": {"cell": {"a": 8.221, "b": 8.182, "c": 6.846, "beta": 125.95}, "sites": [["Cu", "4b", 0, 0.2374, 0], ["Mg", "2a", 0.4959, 0, 0.4671], ["Si", "2a", 0.9797, 0, 0.4823], ["Te", "2a", 0.3571, 0, 0.7535], ["Se", "2a", 0.885, 0, 0.7397], ["Se", "4b", 0.3611, 0.2746, 0.2292]], "relaxed_in": "r²SCAN", "starting_structure": "a calculated one from the Open Quantum Materials Database"}, "ground_state": {"method": "r²SCAN", "program": "our DFT code", "energy_above_hull_meV_per_atom": 49, "magnetic_order": "none"}, "notes_on_the_results": {"notes": ["Aligned by the mean electrostatic potential, HSE06's valence-band top lies 0.58 eV below r²SCAN's, and its conduction-band bottom 0.08 eV above r²SCAN's, whose gap is 1.12 eV with the supercell's settings. These values leave out spin–orbit coupling, which narrows the ground state's gap by 0.04 eV. Unless it is said below, a deep level stays put while those edges move, so its depth changes by that edge's shift.", "No negative state was found to be stable in the gap (though the crossing (0/−1) lies only 0.28 eV inside the conduction band).", "At a charge of +1, it has 3 Se at 2.46 to 2.49 Å and 1 Te at 2.66 Å, where Mg had 3 Se at 2.60 Å and 1 Te at 2.79 Å. At a charge of 0, with one unpaired electron and 50% of the atoms' spin on one Al, two Si and one Se, it has 3 Se at 2.45 to 2.49 Å and 1 Te at 2.69 Å, where Mg had 3 Se at 2.60 Å and 1 Te at 2.79 Å.", "These energies put the crystal 49 meV per atom above its competing phases of other formulas, so it is taken as level with them, which narrows the chemical potentials' range or fixes them.", "At a charge of 0 the defect can capture a hole from the valence-band top, which frees 1.51 eV. The atoms then move, by 2.8 amu^½ Å in mass-weighted distance, and give 0.19 eV to phonons, so the emission peaks at 1.31 eV. Of that relaxation, 0.04 eV is the correction for the cell's size, mostly for the ions' polarisation beyond it. The motion and its forces are only those within the cell. By the forces that set off that motion, the phonons' mean energy is 27 meV, and so the Huang–Rhys factor is 7.3. That makes the band 0.17 eV wide at half its height in the cold, and 0.25 eV at 300 K. The two states' parabolas cross 2.2 eV up, which is the classical barrier to capture without light. Any error in HSE06's gap passes into these energies. Stiff modes rule the phonons' mean energy, so the Huang–Rhys factor is a lower bound. In our tests in GaN, this method's emission peaks were 0.15 to 0.9 eV too low.", "With the Fermi level less than 0.04 eV above the valence-band top its energy is below zero, so it would form until it had pushed the Fermi level back.", "At a charge of −1 and −2, where it isn't stable, the last carriers may be the band's own, which only so small a cell holds near the defect. Only the nearest neighbours are listed, so longer bonds may be left out."], "on_the_method": {"known_error": "Twenty donors' levels were 0.15 eV from measured ones on average, but the seven deeper than 0.1 eV were 0.4 off and the worst 1.4; formation energies were 0.5 eV off for Schottky and Frenkel pairs, nearly all in halides, and a like calculation of neutral oxygen vacancies was 0.8 eV off."}}, "run_times": {"this_property": ["Our DFT code, r²SCAN single point (8 atoms, 60 k-points): 10 s on 4 vCPUs (AMD EPYC).", "Our DFT code, HSE06 single point with band energies (8 atoms, 75 k-points, bands at 4 k-points): 1.7 min on 16 vCPUs (AMD EPYC).", "Our DFT code, r²SCAN single point with band energies (8 atoms, 5×5×5 k-mesh, bands at 4 k-points): 16 s on 4 vCPUs (AMD EPYC).", "Our DFT code, r²SCAN DFPT Γ-point phonons, permittivity and Born charges with their ground state (8 atoms, 128 k-points, 432-point k-mesh for the density and further k-points of its own for the field's response): 2.3 min on 16 vCPUs (AMD EPYC).", "pydefect, finite-size charge corrections, 20 runs: 2 to 4 s each on 4 vCPUs, summing to 61 s.", "Its runs, timed or not, include those on the perfect crystal, and any on an element, but not those behind its hull of competing phases."]}}